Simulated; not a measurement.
{"title": "A matched pair for the selective deposition of Co: CoCp₂, with Hacac as the inhibitor, on Cu(111) and on SiO₂", "precursor": "CoCp₂ [bis(cyclopentadienyl)cobalt]", "inhibitor": "Hacac [acetylacetone (enol)]", "co-reactant": "H₂ [hydrogen]", "series": ["Selective deposition: each precursor, after Hacac [acetylacetone (enol)], on two surfaces. The first is bare Cu(111), and the second is amorphous SiO₂ with 4.1 OH per nm²", "Selective deposition: CoCp₂ [bis(cyclopentadienyl)cobalt], after each inhibitor, on two surfaces. The first is bare Cu(111), and the second is amorphous SiO₂ with 4.1 OH per nm²"], "method": "Plane-wave PAW DFT, on periodic slabs. Learned potentials quenched any glass and proposed the poses and paths, and r²SCAN+rVV10 refined the lowest, so it gives the structures, bond lengths and charges. The other functionals' energies are single points on those structures, with hybrids only where the slab has a gap. A lower pose or path may exist, and only a few sorts of first reaction were searched. On a layer those were up to three sorts at what is left of the surface, and one attack on the inhibitor.", "known_errors": "Such calculations failed our test of whether they predict a measured selectivity. A kinetic rule, which we fixed beforehand, turned their energies into a call of growth on one surface, on the other, or with no selectivity. It was right for 22 of 50 published cases (44%), where always saying “no selectivity” is right for 25. Of the 25 selective cases it got 6 and had 3 backwards, and it called 9 of the other 25 selective. Where all the functionals agreed it was right for 19 of 38. On 24 further cases it got 11, as does that same guess. This tests the slabs, the energies and that rule together, and says nothing of any one energy's accuracy. The simpler comparisons of rates that are given here weren't tested themselves, and neither they nor the methods' agreement should be read as a forecast of whether or where a film grows. Each surface is one small, ideal patch, which is taken to stay as it is. A rate is that of the most reactive site that was found, however scarce, so a face with few such sites can seem as reactive as one with many. Steps, grain boundaries, dirt, later reactions, the precursor's decomposition in the gas and the growth of nuclei are left out, so a ratio of first steps' rates isn't a film's selectivity. This method's transition states missed our check against measurements: r²SCAN+rVV10 put 18 of 19, mostly of small molecules on silicon and metals, lower against the gas than experiments do, and was off by 0.38 eV on average (76% of their mean size, or 3.7 decades in a rate at 250 °C), and rev-vdW-DF2 by 0.30 eV (59%). A second check judged r²SCAN+rVV10's mean errors by pass marks that we fixed beforehand. Its measurements are mostly of small molecules, and its desorptions mostly of weakly bound ones, near 200 K. The 55 free-energy barriers to desorption from metals were 22% off, mostly too high, which passes, but is no better than guessing one value for all (rev-vdW-DF2 was 30% off, mostly too low, and misses). Without Au and Ag r²SCAN+rVV10's error is 32%, which would miss. The 31 on bare oxides and graphite were 18% off, which passes (rev-vdW-DF2 was 29% off, and misses). The 20 prefactors of desorption were 1.5 decades off, mostly too high, which only just passes, but is no better than guessing one value for all. The 16 free-energy barriers to a first reaction on metals were 26% off, mostly too low, which misses (rev-vdW-DF2 was 26% off, mostly too low, and misses). The 14 free-energy barriers to a layer's decomposition on metals were 51% off, mostly too high, which misses, and is no better than guessing one value for all (rev-vdW-DF2 was 50% off, and misses). The worst was four times too high, in a perfect layer that left its fragments no free site, and 3 more layers gave no value. The 10 chances that a precursor reacts at a collision were 4.2 decades off, too high in 8, which misses, and is no better than guessing one value for all (rev-vdW-DF2 was 4.0 decades off, too high in 8, and misses). About half of those references are our estimates from the dose that saturates a face, whereas the calculation is for its best site. The 12 chances that H₂ or CH₄ reacts at a collision with a metal were 1.6 decades off, too high in 12, which passes (rev-vdW-DF2 was 1.0 decades off, too high in 10, and passes). The 43 full layers' densities were 27% off, which misses. On metals the outcome was right for 42 of 43 molecules that react on heating, and 18 of 27 that leave whole, which misses. Another 5 of its slowest cases hadn't ended. No rate was checked for a precursor of Mo, Ru or Hf, on a native oxide, or for any precursor on a layer. The SiO₂ slab isn't in its lowest form. The values here count from the slab as it was prepared, unless they say otherwise.", "definitions": "Energies are electronic ones, in eV, with no zero-point term. A binding energy, a top and a reaction energy count from the surface and the molecule apart, and are negative where they lie lower. A reaction's top is its highest saddle, or what stands in for one, and its products may lie higher still. Its barrier is that top above the whole molecule's bound state, as it's given. No barrier was searched between that state and the gas or a path's start, so the desorption barrier is taken as the binding's size. A reaction's values are those of the site where its path was followed, and its product may lie lower at another. A table of the fastest reaction's rates takes each method's own fastest at each temperature. But on a layer each reaction's way in from the gas was followed too, and gives the top where it's the harder step. A layer's loss counts from the intact layer, with any co-reactant apart. It's that of one of the better-held molecules, so a weaker one may go sooner, and the last ones later. A method that has no value for it is given r²SCAN+rVV10's in the fates. Those and the uptakes are a freshly dosed layer's, before any co-reactant. A star marks what is bound to the surface, and ·H a molecule or ligand that has taken up a hydrogen.", "rates": {"about": "Rates are by transition-state theory, from each named method's energies on r²SCAN+rVV10's structures, with a value for each temperature. The spread is the range of the methods' logarithms. rev-vdW-DF2 and optB88-vdW are close kin, so their agreement shows little. Gases are ideal, with their translation, rigid rotation, symmetry number and spin. Calculated vibrations are r²SCAN+rVV10's harmonic ones, of the whole molecule and of the surface's light atoms that it engages. A small imaginary one counts as real, and any under 50 cm⁻¹ is raised to that. Estimated vibrations come from a rule of ours, which turns a gas's rigid motions into soft vibrations and is fitted to calculated ones, so their prefactors are only typical ones. On 919 calculated states, most of them outside that fit, it misses the free energy's thermal part by 12% on average (about 13-fold in a rate at 280 °C), and by far more with bulky ligands, so it's shifted to match a like calculated state where there is one. For a bulky precursor that is bonded or reacting on an insulator's layer, that shift instead comes from fits of ours to how tightly its structure is held, made on about 4,000 calculated states. With each face left out in turn, they miss those states' thermal part by 5% on average (about threefold in a rate at 250 °C). They're less sure in the most crowded states, and at a top that is no saddle. On a conductor's layer the same fits are used, and are less sure, since they were made on insulators. They're corrected there by half of their mean miss on the clean face, for that precursor or else for others. Every site is taken to cover 0.2 nm², to match the calculated one, to ignore its neighbours and to trap each molecule that strikes it while it's empty. Desorption follows from that by detailed balance. “At once” marks a constant over kT/h, about 10¹³ s⁻¹, where this theory fails and no spread is given. A reaction's rate is how fast an unreacted site is converted for good, if that were its only reaction. A product can fall back until its by-product leaves, or until a further step uses it up, which is assumed to take a second. Only the time that a site spends unreacted is counted, so a rate can exceed that step's. A layer's group that leaves as a molecule counts as lost only once it's in the gas. An H atom that splits off an arriving molecule on a metal is assumed not to return. The rate includes the wait for a molecule, so it can't exceed the collisions, and methods that all reach that limit may still differ on the barrier. Tunnelling, other conformers and a weakly bound molecule's free gliding are left out, so the spread isn't the whole error. These are single steps on an ideal face, and not rates of growth.", "celsius": [150, 250, 350], "pressures_Pa": {"precursor": 10, "inhibitor": 100, "co-reactant": 100}}, "surfaces": {"Cu(111)": {"is": "bare Cu(111)", "work_function_eV": {"r²SCAN+rVV10": 4.93}}, "SiO₂": {"is": "amorphous SiO₂ with 4.1 OH per nm²", "note": "This is one patch of 1.5 nm² of one glass, whose sites differ from each other and from other patches'. It has strained small rings, and hollows about 5 Å deep.", "slab's_band_edges_from_the_vacuum_eV": {"r²SCAN+rVV10": {"highest_filled": -8.15, "lowest_empty": -1.93}, "HSE06-D3(BJ)": {"highest_filled": -9.09, "lowest_empty": -1.75}}}}, "precursor_on_the_clean_surfaces": {"Cu(111)": {"cell": "0.88 nm², 64 atoms before the gas, 4×4 k-points and 510 eV", "whole_molecule": {"shortest_distances_Å": {"its C to the face's Cu": 2.84}, "bader_charge_of_the_bound_molecule_e": 0.29, "binding_energy_eV": {"r²SCAN+rVV10": -1.14, "rev-vdW-DF2": -1.07, "optB88-vdW": -1.14, "spread": "0.07 eV (6%)"}, "vibrations": "calculated", "desorption": {"log10_prefactor_per_second_at_250_C": 17.0, "log10_rate_constant_per_second": {"r²SCAN+rVV10": [4.9, 7.2, 8.8], "rev-vdW-DF2": [5.7, 7.9, 9.3], "optB88-vdW": [4.9, 7.2, 8.8], "spread": [0.8, 0.7, 0.5]}}}, "fastest_reaction_by_r²SCAN+rVV10_at_250_C": {"equation": "CoCp₂ → C₁₀H₉Co* + H*, by C–H scission", "doubts": ["Some of these results are doubtful; see the notes after them."], "sort": "scission of one of its C–H bonds", "lengths_at_its_top_Å": {"C–H, parting": 1.6}, "bader_charge_of_the_gas's_atoms_at_its_end_e": -0.29, "reaction_energy_eV": {"r²SCAN+rVV10": -1.13, "rev-vdW-DF2": -0.85, "optB88-vdW": -0.84, "spread": "0.29 eV (26%)"}, "vibrations": "calculated", "log10_prefactor_per_second_at_250_C": 11.8, "notes_on_the_results": {"doubts": ["By r²SCAN+rVV10 at 250 °C its H could return within a second, so its rate holds only if that H is carried off.", "Its reaction energy is that of a lower form of the product, to which no way was calculated."]}}, "other_reactions": [{"equation": "CoCp₂ → Co(C₅H₅)* + C₅H₅*", "doubts": ["Some of these results are doubtful; see the notes after them."], "r²SCAN+rVV10": {"reaction_energy_eV": -1.71}, "notes_on_the_results": {"doubts": ["Its saddle is DFT's version of a proposed path's top, and wasn't joined to the reactants and the product, so a higher one may lie on the way.", "On its path the molecule comes near its periodic image, so the values include that contact."]}}, {"equation": "CoCp₂ → CoC₅H₅* + C₅H₅*", "no_result": "DFT followed it, but its top, its product or its rate was unsound, so its values are left out. As calculated it wasn't clearly faster than those that are given, though it might be."}]}}, "inhibitor_on_the_clean_surfaces": {"Cu(111)": {"cell": "0.88 nm², 64 atoms before the gas, 4×4 k-points and 540 eV", "whole_molecule": {"shortest_distances_Å": {"its O to the face's Cu": 2.33}, "bader_charge_of_the_bound_molecule_e": -0.06, "binding_energy_eV": {"r²SCAN+rVV10": -0.81, "optB88-vdW": -0.69}, "vibrations": "calculated", "desorption": {"log10_prefactor_per_second_at_250_C": 16.5, "log10_rate_constant_per_second": {"r²SCAN+rVV10": [7.9, 9.5, 10.6], "rev-vdW-DF2": [11.1, 12.2, 12.8], "optB88-vdW": [9.3, 10.7, 11.6], "spread": [3.2, 2.7, 2.2]}}}, "fastest_reaction_by_r²SCAN+rVV10_at_250_C": {"equation": "Hacac → acac* + H*, by O–H scission", "doubts": ["Some of these results are doubtful; see the notes after them."], "sort": "scission of its O–H bond", "lengths_at_its_top_Å": {"O–H, parting": 1.39}, "bader_charge_of_the_gas's_atoms_at_its_end_e": -1.04, "vibrations": "calculated", "log10_prefactor_per_second_at_250_C": 12.7, "notes_on_the_results": {"doubts": ["By r²SCAN+rVV10 at 250 °C its H could return within a second, so its rate holds only if that H is carried off.", "Its reaction energy is that of a lower form of the product, to which no way was calculated."]}}, "other_reactions": [{"equation": "Hacac → C₅H₇O₂* + H*, by C–H scission"}]}, "SiO₂": {"whole_molecule": {"shortest_distances_Å": {"its O to the face's H": 1.67}, "bader_charge_of_the_bound_molecule_e": 0.05, "binding_energy_eV": {"r²SCAN+rVV10": -1.15, "rev-vdW-DF2": -1.07, "optB88-vdW": -1.32, "HSE06-D3(BJ)": -1.18, "ωB97M-V": -1.15, "spread": "0.25 eV (22%)"}, "vibrations": "calculated", "desorption": {"log10_prefactor_per_second_at_250_C": 18.1, "log10_rate_constant_per_second": {"r²SCAN+rVV10": [5.5, 7.9, 9.5], "rev-vdW-DF2": [6.5, 8.7, 10.2], "optB88-vdW": [3.5, 6.3, 8.2], "HSE06-D3(BJ)": [5.1, 7.6, 9.3], "ωB97M-V": [5.5, 7.9, 9.6], "spread": [3.0, 2.4, 2.0]}}}, "fastest_reaction_by_r²SCAN+rVV10_at_250_C": {"equation": "OH* + Hacac → acac* + H₂O", "doubts": ["Some of these results are doubtful; see the notes after them."], "sort": "condensation of its O–H with the face's O–H group", "lengths_at_its_top_Å": {"O–H, parting": 1.37, "Si–O, parting": 1.82, "H–O, forming": 1.07, "Si–O, forming": 1.77}, "desorption_barrier_of_the_by_product_eV": {"r²SCAN+rVV10": 0.53, "rev-vdW-DF2": 0.36, "optB88-vdW": 0.45, "HSE06-D3(BJ)": 0.33, "ωB97M-V": 0.49, "spread": "0.20 eV (38%)"}, "vibrations": "calculated", "log10_prefactor_per_second_at_250_C": 11.8, "notes_on_the_results": {"doubts": ["A stretch of its way has no located saddle, and a higher one may lie there."]}}, "other_reactions": [{"equation": "Hacac → acac* + H*, by O–H scission, opening one of the face's Si–O bonds", "notes_on_the_results": {"doubts": ["At 250 °C its product mostly falls back."]}}]}}, "inhibitor_layers": {"Cu(111)": {"form": "a layer of C₅H₇O₂ from Hacac, held by O–Cu bonds (Hacac → C₅H₇O₂* + ½ H₂)", "molecules_in_the_cell": 4, "molecules_per_nm2": 2.7, "height_Å": 4.5, "bonds_to_the_face": {"O–Cu": {"for_each_molecule": 3.8, "mean_Å": 2.13}}, "share_of_the_face_hidden_from_above": 0.86, "widest_opening_from_above_Å": 1.4, "widest_opening_with_one_missing_Å": 4.9, "energy_of_adding_the_first_eV": {"r²SCAN+rVV10": -0.77, "rev-vdW-DF2": -0.24, "optB88-vdW": -0.4, "spread": "0.53 eV (69%)"}, "loss_by_H₂": {"equation": "C₅H₇O₂* + H₂ → Hacac + H*", "reaction_energy_with_the_by_product_in_the_gas_eV": {"r²SCAN+rVV10": 0.6, "rev-vdW-DF2": 0.32, "optB88-vdW": 0.67, "spread": "0.35 eV (58%)"}, "vibrations": "calculated", "log10_rate_per_molecule_per_second": {"r²SCAN+rVV10": [-2.1, -1.0, -0.3], "rev-vdW-DF2": [-2.7, -1.5, -0.7], "optB88-vdW": [-3.4, -2.1, -1.2], "spread": [1.3, 1.1, 0.9]}, "notes_on_the_results": {"doubts": ["This is of H₂'s binding. No bound state of the whole molecule was found."]}}}, "SiO₂": {"doubts": ["Some of these results are doubtful; see the notes after them."], "molecules_in_the_cell": 1, "molecules_per_nm2": 0.7, "height_Å": 4.3, "bonds_to_the_face": {"O–Si": {"for_each_molecule": 2.0, "mean_Å": 1.82}}, "hydrogen_bonds": {"the face's O–H to its O": {"for_each_molecule": 1.0, "mean_Å": 1.97}}, "share_of_the_face_hidden_from_above": 0.24, "widest_opening_from_above_Å": 8.0, "face's_protons_left_in_the_cell": {"O–H": 7}, "energy_of_adding_the_first_eV": {"r²SCAN+rVV10": -1.19, "rev-vdW-DF2": -1.0, "optB88-vdW": -1.19, "HSE06-D3(BJ)": -1.16, "ωB97M-V": -1.25, "spread": "0.25 eV (21%)"}, "notes_on_the_results": {"doubts": ["By r²SCAN+rVV10 this form wouldn't be taken up in 100 s at 100 Pa and then stay for a second, between 100 and 300 °C, so the layer may not form.", "The layer that we call full hides 24% of the face, not counting the face's own groups, and has an opening 8.0 Å wide. One more molecule can be added, and only our criterion on its energy stops the layer there."]}}}, "precursor_on_a_full_layer": {"Cu(111)": {"cell": "1.48 nm², with 164 atoms in the slab and its layer, 2×2 k-points and a cutoff of 540 eV", "doubts": ["Some of these results are doubtful; see the notes after them."], "not_searched": ["The clean face's reaction CoCp₂ → CoC₅H₅* + C₅H₅* wasn't searched here.", "The products of an attack at the O that anchors the inhibitor, with a ligand going to the face's Cu didn't keep their bonds as DFT relaxed them."], "whole_molecule": {"shortest_distances_Å": {"its C to the face's Cu": 2.44}, "height_of_its_Co_above_the_undisturbed_layer's_highest_heavy_atom_Å": 0.6, "bader_charge_of_the_bound_molecule_e": 0.1, "binding_energy_eV": {"r²SCAN+rVV10": -0.72, "rev-vdW-DF2": -0.66, "optB88-vdW": -0.91, "spread": "0.25 eV (35%)"}, "vibrations": "estimated", "desorption": {"log10_prefactor_per_second_at_250_C": 16.5, "log10_rate_constant_per_second": {"r²SCAN+rVV10": [9.2, 10.6, 11.5], "rev-vdW-DF2": [9.9, 11.2, 12.0], "optB88-vdW": [7.0, 8.8, 10.0], "spread": [2.9, 2.4, 2.0]}}}, "other_reactions": [{"equation": "CoCp₂ → C₁₀H₉Co* + H*, by C–H scission", "doubts": ["Some of these results are doubtful; see the notes after them."], "r²SCAN+rVV10": {"reaction_energy_eV": -0.15}, "notes_on_the_results": {"doubts": ["The search moved inhibitors by up to 2.6 Å across the face, and the energies include that. No barrier to those moves was calculated, so the layer may block more than this shows."]}}], "notes_on_the_results": {"doubts": ["The search moved inhibitors by up to 2.5 Å across the face, and the energies include that. No barrier to those moves was calculated, so the layer may block more than this shows."]}}, "SiO₂": "It wasn't calculated, since this layer isn't shown to stay at any of these temperatures, by any of the methods."}, "precursor_on_a_layer_with_one_molecule_missing": {"Cu(111)": {"cell": "1.48 nm², with 150 atoms in the slab and its layer, 2×2 k-points and a cutoff of 540 eV", "not_searched": ["The clean face's reaction CoCp₂ → CoC₅H₅* + C₅H₅* wasn't searched here.", "The products of an attack at the O that anchors the inhibitor, with a ligand going to the face's Cu didn't keep their bonds as DFT relaxed them."], "whole_molecule": {"shortest_distances_Å": {"its C to the face's Cu": 2.64}, "height_of_its_Co_above_the_undisturbed_layer's_highest_heavy_atom_Å": 0.9, "bader_charge_of_the_bound_molecule_e": 0.2, "binding_energy_eV": {"r²SCAN+rVV10": -1.06, "rev-vdW-DF2": -1.04, "optB88-vdW": -1.25, "spread": "0.21 eV (20%)"}, "vibrations": "estimated", "desorption": {"log10_prefactor_per_second_at_250_C": 16.5, "log10_rate_constant_per_second": {"r²SCAN+rVV10": [5.2, 7.4, 8.8], "rev-vdW-DF2": [5.4, 7.5, 8.9], "optB88-vdW": [3.0, 5.6, 7.3], "spread": [2.4, 1.9, 1.6]}}}, "fastest_reaction_by_r²SCAN+rVV10_at_250_C": {"equation": "CoCp₂ → C₁₀H₉Co* + H*, by C–H scission", "doubts": ["Some of these results are doubtful; see the notes after them."], "sort": "scission of one of its C–H bonds", "lengths_at_its_top_Å": {"C–H, parting": 1.64}, "reaction_energy_eV": {"r²SCAN+rVV10": -0.78, "rev-vdW-DF2": -0.62, "optB88-vdW": -0.78, "spread": "0.16 eV (21%)"}, "vibrations": "estimated", "log10_prefactor_per_second_at_250_C": 10.7, "notes_on_the_results": {"doubts": ["By r²SCAN+rVV10 at 250 °C its H could return within a second, so its rate holds only if that H is carried off.", "The search moved inhibitors by up to 2.3 Å across the face, and the energies include that. No barrier to those moves was calculated, so the layer may block more than this shows."]}}, "other_reactions": [{"equation": "CoCp₂ → Co(C₅H₅)* + C₅H₅*", "doubts": ["Some of these results are doubtful; see the notes after them."], "r²SCAN+rVV10": {"reaction_energy_eV": -1.34}, "notes_on_the_results": {"doubts": ["Its saddle wasn't followed down to the reactants and the products.", "The search moved inhibitors by up to 2.8 Å across the face, and the energies include that. No barrier to those moves was calculated, so the layer may block more than this shows."]}}]}, "SiO₂": "It wasn't calculated, since this layer isn't shown to stay at any of these temperatures, by any of the methods."}, "comparison": {"about": "These are calculated steps on ideal slabs, and no forecast of whether or where a film grows, even where the methods agree. A rule that we built on such steps called 22 of 50 published cases of selective deposition rightly (44%), where always saying “no selectivity” gets 25. What follows comes from the same states as the rates above. The precursor's uptake is how often an empty site gains it for at least a second. Where the bound molecule stays that long, every collision is assumed to count, less any that a calculated saddle before that state turns back. Otherwise it's the collisions times the chance of its likeliest reaction that leaves its central atom there. It has a range where a product can fall back or carry that atom off, or where the whole molecule, if it ignored its neighbours, would fill most sites but leaves within a second, as the further step that uses that state up takes a second or no time. Where r²SCAN+rVV10 has a by-product leave within that second, its calculated exit is the further step, and gives no range. By our own criterion the inhibitor stays where a lone molecule takes the layer's form within 100 s at 100 Pa, and then can't return to the gas within a second. A form that loses an H to a metal, or an acidic one to a bare metallic nitride's N or a metal's adsorbed O (whose hop to the metal is assumed), stays instead unless it's over 0.2 eV uphill in free energy, with that H adsorbed or gone as H₂ at 0.1 Pa, and always where we lack the H's energy. The layer is then taken to be complete, unless heat removes one of its molecules, or takes one over the top of a scission on a metal (other than a β hydrogen's), within a second, which may only thin it, and the precursor then has no rate. Nor has it where a form that wouldn't last crosses such a top, or loses one of two fragments other than H, sooner than it returns to the gas. Otherwise, where no form stays the surface is taken to be clean, though a few molecules may still break there, and where only another form does, whose layer wasn't calculated, the precursor has no rate. A layer is full by our own cut-off on what a further molecule gains, and a missing molecule's site is as it was before the inhibitor came. Further bonds, cross-links and reactions of a molecule's leftover ligands are left out, and only a few sorts of loss were searched. A form that has given off a by-product is assumed not to return, though on a hydroxylated oxide it might, by taking a neighbouring OH's proton.", "the_inhibitor's_fate": {"Cu(111)": {"note": "These leave out its decomposition, which has no calculated rate.", "r²SCAN+rVV10": ["stays unless it decomposes", "stays unless it decomposes", "stays unless it decomposes"], "rev-vdW-DF2": ["doesn't stay", "doesn't stay", "doesn't stay"], "optB88-vdW": ["reacts too slowly to stay", "stays only if its by-product can't return", "doesn't stay"]}, "SiO₂": {"r²SCAN+rVV10": ["reacts too slowly to stay", "doesn't stay", "doesn't stay"], "rev-vdW-DF2": ["reacts too slowly to stay", "doesn't stay", "doesn't stay"], "optB88-vdW": ["reacts too slowly to stay", "doesn't stay", "doesn't stay"], "HSE06-D3(BJ)": ["reacts too slowly to stay", "doesn't stay", "doesn't stay"], "ωB97M-V": ["reacts too slowly to stay", "reacts too slowly to stay", "doesn't stay"]}}, "log10_of_the_precursor's_uptake_on_Cu(111)_over_that_on_SiO₂": {"without the inhibitor": {"r²SCAN+rVV10": [2.5, 1.6, 1.2], "rev-vdW-DF2": [6.7, 4.2, 2.6], "optB88-vdW": [2.2, 0.6, -0.5], "spread": [4.5, 3.6, 3.1]}}, "at_250_C": {"the inhibitor": "By r²SCAN+rVV10, on Cu(111) the inhibitor stays unless it decomposes, and on SiO₂ it doesn't stay. On Cu(111) the layer's form lasts only if the H that it loses is carried off. On Cu(111) H₂ removes a better-held molecule of the layer in about 10^1 s (C₅H₇O₂* + H₂ → Hacac + H*, +0.6 eV). What that leaves can differ from the calculated gap. On Cu(111) no rate is given for the layer's loss by heat. On SiO₂ the inhibitor would react in about 10^3.6 s, so a longer dose or a slightly lower barrier would leave some of it. By rev-vdW-DF2, on Cu(111) it doesn't stay.", "without the inhibitor": "By r²SCAN+rVV10, on Cu(111) the precursor is taken up by reacting (CoCp₂ → C₁₀H₉Co* + H*, by C–H scission), at about 10^1 s⁻¹. On Cu(111) that holds only if the H that it loses doesn't return. On SiO₂ the precursor is taken up by reacting (O–H* + CoCp₂ → O–Co(C₅H₅)* + CpH), at about 10^-1 s⁻¹. Its calculated uptake is at least tenfold faster on Cu(111) by r²SCAN+rVV10 and rev-vdW-DF2, but within tenfold on the two by optB88-vdW."}}, "run_times": {"about": "Measured hours of all the calculations that this pair draws on, most of which other records share. A card is a GPU.", "programs": ["dft", "dft", "PET-MAD-S 1.6.0", "simple-dftd3 1.7"], "r²SCAN+rVV10": {"core_hours": 2507.06, "card_hours": 0.27}, "rev-vdW-DF2": {"core_hours": 141.64}, "optB88-vdW": {"core_hours": 153.46}, "HSE06-D3(BJ)": {"core_hours": 18.82, "card_hours": 0.06}, "ωB97M-V": {"core_hours": 0.38, "card_hours": 0.12}, "searches, and other runs": {"core_hours": 656.32, "card_hours": 0.27}}}